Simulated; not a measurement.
{"formula": "C14H28Cu2O20", "space_group": "P-1", "property": "band gap and magnetic moments under pressure", "method": {"name": "r²SCAN+rVV10, from cells of slightly less and more volume with the shape and atoms relaxed, at 0 K", "program": "dft", "known_error": "In our tests of r²SCAN on nine mostly stiff crystals without moments, the gap's dE/d ln V was on average 1.0 eV from the measured one and its dE/dP 7 meV per GPa, though a soft crystal's error per GPa can be many times that, and those tests say nothing of a magnet's slopes."}, "notes": ["Its molecules, chains or layers are only weakly bound to one another, so the modulus, and any slope per GPa, is rough.", "The remaining notes are on the crystal's structure and ground state.", "r²SCAN binds monovalent Cu in oxides too weakly against divalent Cu and the metal, by about 0.1 eV for each Cu atom in our test against measurement. So it makes Cu₂O unstable against CuO and Cu, though the real one is stable.", "Without a U, the gap in r²SCAN+rVV10 of a compound with moments on an open d shell can be several times too narrow.", "r²SCAN+rVV10 can choose the wrong magnetic order, or give one to a crystal that really has none."], "caution": "The crystal's structure or ground state is in some doubt; see the notes after the results.", "structure": {"cell": {"a": 7.166, "b": 8.143, "c": 9.439, "alpha": 83.87, "beta": 79.03, "gamma": 76.42}, "sites": [["Cu", "2i", 0.2109, 0.2045, 0.4143], ["H", "2i", -0.0373, 0.6109, 0.9186], ["H", "2i", 0.0736, 0.7248, 0.7169], ["H", "2i", 0.0886, 0.8919, 0.6164], ["H", "2i", 0.1034, 0.4938, 0.8058], ["H", "2i", 0.2105, 0.4931, 0.2719], ["H", "2i", 0.3107, 0.6398, 0.8959], ["H", "2i", 0.3469, 0.2575, 0.8649], ["H", "2i", 0.3882, 0.6719, 0.0303], ["H", "2i", 0.409, 0.113, 0.1005], ["H", "2i", 0.3806, 0.3609, 0.1839], ["H", "2i", 0.3429, 0.4696, 0.6151], ["H", "2i", 0.464, 0.58, 0.3202], ["H", "2i", 0.4845, 0.6919, 0.5875], ["H", "2i", 0.4694, 0.8485, 0.4678], ["C", "2i", 0.0178, 0.9588, 0.069], ["C", "2i", 0.1092, 0.1446, 0.8572], ["C", "2i", 0.1137, 0.2109, 0.7031], ["C", "2i", 0.1788, 0.983, 0.126], ["C", "2i", 0.2649, 0.8718, 0.2458], ["C", "2i", 0.2527, 0.1764, 0.9222], ["C", "2i", 0.287, 0.0957, 0.0561], ["O", "2i", 0.0534, 0.7817, 0.6213], ["O", "2i", 0.0956, 0.5864, 0.8679], ["O", "2i", 0.1166, 0.363, 0.6696], ["O", "2i", 0.132, 0.1027, 0.6099], ["O", "2i", 0.2501, 0.3751, 0.2486], ["O", "2i", 0.2912, 0.7139, 0.2363], ["O", "2i", 0.3222, 0.9397, 0.3383], ["O", "2i", 0.4156, 0.6789, 0.9251], ["O", "2i", 0.4313, 0.5159, 0.6566], ["O", "2i", 0.4725, 0.2001, 0.4461]], "relaxed_in": "r²SCAN+rVV10", "starting_structure": "a measured one from the Crystallography Open Database"}, "values": {"gap_slope_with_pressure_meV_per_GPa": 61.2, "gap_slope_with_log_volume_eV": -1.91, "least_direct_gap_slope_with_log_volume_eV": -1.89, "log_moment_slope_with_log_volume": null, "hydrostatic_bulk_modulus_GPa": 31.2}, "ground_state": {"method": "r²SCAN+rVV10", "program": "dft", "energy_above_hull_meV_per_atom": 99, "band_gap_eV": 1.51, "magnetic_order": "ferromagnetic", "kind_of_order_is_decided_in_this_method": false}, "notes_on_the_results": {"notes": ["With 2% less and more volume (steps of 0.02 in ln V), and the shape and atoms relaxed, in the same magnetic order, the pressure changes by +0.66 and −0.59 GPa, which is a bulk modulus of 31.2 GPa. Each 1% of volume changes a by 0.44%, b by 0.22% and c by 0.21%, and the angles too.", "The r²SCAN+rVV10 gap changes by +37 meV when squeezed and by −40 meV when stretched, so dE/d ln V is −1.91 eV and dE/dP is 61.2 meV per GPa.", "The least direct gap changes by +35 meV when squeezed and by −40 meV when stretched, so its dE/d ln V is −1.89 eV and its dE/dP is 60.4 meV per GPa.", "The moments are too weak for a slope, at 0.035 μB per atom. From the squeezed cell to the stretched one, the integral of the spin density's size is 0.035, 0.035 and 0.035 μB per atom.", "The remaining notes are on the crystal's structure and ground state.", "The crystal's relaxation moved far from the starting structure.", "Its volume ends 11% smaller than in the measured structure from which it began. The calculation leaves out thermal and zero-point expansion.", "The magnetic order is undecided, since the lowest states are too close to rank with confidence.", "The gap depends on the order: in r²SCAN+rVV10 and on the same k-points, another state, with opposed spins and no net moment, has a gap that is 0.09 eV wider."]}, "run_times": {"this_property": ["r²SCAN+rVV10 relaxation in a fixed cell, 9 runs (64 atoms, 80 k-points, spin-polarised): from 1.8 min (4 steps) to 3.5 min (8 steps) on 16 vCPUs (AMD EPYC), summing to 24 min.", "r²SCAN+rVV10 single point with band energies, 3 runs (64 atoms, 80 k-points, spin-polarised): from 73 s to 82 s (both of those: bands at 81 k-points) on 16 vCPUs (AMD EPYC), summing to 3.9 min.", "Together these used 7.4 vCPU-hours."]}}